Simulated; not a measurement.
{"formula": "CsYMgS3", "space_group": "Cmcm", "property": "refractive index and optical absorption", "method": {"name": "r²SCAN+rVV10 by independent particles, moved to HSE06's gap, without excitons, local fields, phonons or spin–orbit coupling", "program": "dft", "known_error": "In our tests on 54 crystals with direct gaps over 1.2 eV, it missed the refractive index measured below the gap by 3% on average, while Abbe numbers were about a quarter too high, and absorption near the edge was often only half the measured."}, "notes": ["The onsets share the error of HSE06's gap. In our tests on 150 semiconductors to which it gave 1 to 4 eV, HSE06 missed the measured gap by 0.3 eV on average, and was up to about 1 eV too narrow in ionic ones.", "Coordinates of k are in the reciprocal axes of the conventional cell.", "The remaining notes are on the crystal's structure and ground state.", "The gap in r²SCAN+rVV10 is typically 20 to 30% too narrow, by our tests."], "structure": {"cell": {"a": 4.087, "b": 15.264, "c": 10.752}, "sites": [["Cs", "4c", 0, 0.2635, 0.25], ["Y", "4a", 0, 0, 0], ["Mg", "4c", 0, 0.542, 0.25], ["S", "4c", 0, 0.9521, 0.25], ["S", "8f", 0, 0.3844, 0.5535]], "relaxed_in": "r²SCAN+rVV10", "starting_structure": "a calculated one from the Open Quantum Materials Database"}, "values": {"refractive_index_at_long_wavelengths": 2.06, "electronic_permittivity": 4.26, "refractive_index_at_589_nm": 2.14, "refractive_index_at_589_nm_by_polarisation": {"along a": 2.18, "along b": 2.09, "along c": 2.15}, "birefringence_at_long_wavelengths": 0.074, "birefringence_at_589_nm": 0.09, "abbe_number": 19, "onset_of_direct_absorption_at_1_per_μm_eV": 3.97, "onset_above_band_gap_eV": 0.09, "onset_of_direct_absorption_at_10_per_μm_eV": 4.32, "direct_absorption_at_589_nm_per_μm": 0, "efficiency_of_an_ideal_solar_cell_0.5_μm_thick_by_direct_absorption_percent": 0.0}, "ground_state": {"method": "r²SCAN+rVV10", "program": "dft", "energy_above_hull_meV_per_atom": 40, "magnetic_order": "none"}, "notes_on_the_results": {"notes": ["Every transition is moved up by 0.62 eV, which makes the least direct gap 3.95 eV, as in HSE06. The band gap in HSE06 is 3.89 eV, and without phonons nothing is absorbed between the two.", "The transition across r²SCAN+rVV10's least direct gap, at the zone-boundary point k = (0, 1, 0), is allowed: its Kane energy 2|p|²/m is 1.48 eV, as a mean over polarisations (4.5 along a, 0.00 along b and 0.00 along c).", "Some polarisation reaches 1 per μm at 3.95 eV, and at 4.23 eV all of them do, a spread of 0.27 eV. By axis, it is first reached at 3.95 eV along a, 4.23 eV along b and 4.09 eV along c.", "Up to 11 eV, the mean ε₂, smoothed by 0.1 eV, has peaks of 5.1 at 5.2 eV and 6.8 at 7.4 eV."]}, "run_times": {"this_property": ["HSE06 single point with band energies (12 atoms, 20 k-points, bands at 4 k-points): 8 s on 16 vCPUs (AMD EPYC).", "r²SCAN+rVV10 single point with independent-particle optics (12 atoms, 81 k-points, 118 bands, k·p interpolation between the k-points): 1.9 min on 4 vCPUs (Intel Xeon).", "r²SCAN+rVV10 single point with independent-particle optics (12 atoms, 81 k-points, 1 k-point for the optics, 36 empty bands): 50 s on 4 vCPUs (Intel Xeon).", "Together these used 13 vCPU-minutes."]}}